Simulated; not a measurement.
{"material": "amorphous Hf₆₆Ti₂₈Nb₆ oxide", "family": "amorphous high-κ oxides", "design": {"base": "Hf", "second": "Ti", "second_percent": 28, "third": "Nb", "third_percent": 6, "fourth": null, "fourth_percent": 0, "nitrogen": 0}, "nominal_atomic_percent": {"Hf": 21.78, "Nb": 1.98, "O": 67.0, "Ti": 9.24}, "method": "One cell of this glass, which learned potentials quenched from the melt and DFT then relaxed. One cell's values scatter about the glass's. Springs kept the hot anions from pairing. So fast a quench leaves more disorder than a real glass has, and the composition may really crystallise or unmix. VASP then calculated the cells in r²SCAN+rVV10 at one k-point, without spin. A cell counts as relaxed if no force is over 0.15 eV/Å. A learned potential proposes how the ions follow a strain or a field, and directions in which it slides are pinned. That can leave one cell's modulus a fifth too high. The moduli are Voigt's averages, an upper bound. Neighbours are counted within 1.32 times the cation's usual distance to its three nearest anions, and their means are over the cations. The mean bond length averages each kind of bond's median. The formation energy is from the elements' crystals and molecules, whose runs had their own cutoff and k-meshes, with no correction. The electrons' responses are plain r²SCAN's. The spectrum is of independent electrons on a finer mesh, with the empty bands raised by HSE06's shift. Tauc's line is fitted where α is 30,000 to 200,000 per cm, and no gap is given where it ends well below the cells' lowest transitions. The index is at 633 nm, from ε∞ in a finite field, with that spectrum's dispersion.", "check_against_measurements": {"summary": "Against measurements on dense films and bulk glasses of oxides and oxynitrides, this method's mean error, and its root-mean-square error in a change, were: density 1% low and 5% (45 cases); Young's modulus 18% low and 21% (29 cases); index 1% high and 3% (34 cases); dielectric constant κ 3% low and 37% (76 cases); Tauc gap 13% low and 23% (31 cases, and 1 with no value). Over amorphous materials of all sorts, they were 1% high and 2% for 50 bond lengths, and 1% high and 13% for 53 coordination numbers. No formation energy or thermal conductivity was compared.", "properties": {"density": {"bar": "met", "least_change_taken_as_resolved": "12%"}, "Young's modulus": {"bar": "missed, with an error in a change of 21% (23% among films), against a bar of 11% and 64% for predicting no change", "least_change_taken_as_resolved": "26%"}, "refractive index": {"bar": "missed, with an error in a change of 4.1% among films, against a bar of 3.5% and 19% for predicting no change", "least_change_taken_as_resolved": "7%"}, "dielectric constant κ": {"bar": "missed, with an error in a change of 37% (45% among films), against a bar of 15% and 90% for predicting no change", "least_change_taken_as_resolved": "57%"}, "Tauc gap": {"bar": "missed, with an error in a change of 23%, against a bar of 9% and 39% for predicting no change", "least_change_taken_as_resolved": "26%"}, "mean bond length": {"bar": "missed, with an error in a change of 2.7% among films, against a bar of 2% and 22% for predicting no change", "least_change_taken_as_resolved": "4%"}, "mean coordination number": {"bar": "missed, with an error in a change of 13% (15% among films), against a bar of 10% and 69% for predicting no change", "least_change_taken_as_resolved": "17%"}}}, "atoms_in_the_cell": {"Hf": 22, "Nb": 2, "O": 67, "Ti": 9}, "density_g_per_cm3": 7.848, "youngs_modulus_gpa": 129.969, "mean_coordination": 6.242, "mean_bond_length_angstrom": 2.054, "formation_energy_ev_per_atom": -3.553, "bulk_modulus_gpa": 80.293, "shear_modulus_gpa": 52.824, "failures": [], "structure_from_the_learned_potential": {"cubic_cell_side_angstrom": 10.661, "positions_angstrom": {"Hf": [[6.877, 6.81, 5.553], [7.539, 0.022, 3.702], [1.049, 4.051, 9.122], [6.656, 2.413, 1.575], [0.47, 9.87, 2.78], [3.979, 8.093, 3.147], [6.867, 2.851, 5.967], [2.638, 8.531, 0.411], [3.154, 10.115, 8.35], [9.122, 5.231, 0.648], [10.092, 8.171, 5.852], [9.888, 1.997, 4.05], [2.847, 6.888, 7.541], [4.365, 1.147, 3.942], [9.668, 1.743, 0.546], [1.946, 2.775, 2.44], [5.033, 9.534, 5.999], [7.707, 9.032, 8.316], [1.663, 0.222, 5.717], [6.371, 8.104, 0.52], [8.689, 4.903, 7.755], [6.138, 0.929, 9.274]], "Nb": [[9.508, 1.062, 7.493], [4.012, 2.923, 7.671]], "O": [[7.286, 4.83, 9.191], [3.922, 1.35, 8.937], [3.529, 3.026, 3.878], [8.313, 8.31, 4.669], [9.797, 3.845, 4.881], [8.177, 1.535, 5.123], [0.062, 1.501, 5.998], [7.169, 4.832, 6.359], [9.75, 5.879, 9.415], [9.391, 9.788, 6.898], [4.686, 3.502, 5.996], [5.988, 0.456, 5.126], [9.384, 8.584, 9.235], [1.389, 10.574, 7.637], [2.509, 5.215, 6.252], [2.048, 2.684, 0.155], [10.108, 3.621, 10.384], [10.63, 5.651, 1.848], [6.689, 8.524, 6.656], [5.451, 8.062, 4.59], [8.366, 1.515, 2.413], [5.253, 4.046, 1.716], [3.288, 1.268, 2.042], [5.904, 0.847, 2.667], [0.821, 7.929, 0.015], [2.663, 10.438, 10.371], [0.8, 7.585, 7.4], [3.248, 8.77, 6.66], [4.907, 6.465, 7.344], [1.27, 1.169, 3.794], [10.597, 2.731, 2.207], [1.546, 4.363, 3.946], [7.724, 6.087, 3.748], [3.189, 8.215, 9.132], [6.744, 7.43, 9.225], [1.943, 5.787, 9.072], [5.378, 6.537, 2.271], [9.55, 10.572, 3.853], [4.481, 4.251, 8.822], [0.035, 4.511, 7.384], [2.971, 6.492, 3.977], [8.0, 6.905, 1.099], [5.298, 5.445, 4.564], [4.909, 6.359, 10.423], [7.768, 0.425, 8.14], [10.15, 8.144, 2.637], [4.613, 8.787, 1.252], [5.204, 1.783, 0.256], [7.332, 9.078, 2.303], [2.581, 4.583, 1.737], [7.801, 4.168, 1.679], [0.015, 0.166, 1.128], [2.14, 2.938, 7.9], [10.19, 1.335, 9.146], [8.557, 2.825, 7.327], [3.548, 0.909, 6.095], [5.946, 2.197, 7.669], [5.218, 10.11, 8.008], [2.866, 6.845, 1.558], [2.246, 9.083, 2.366], [0.138, 6.452, 4.867], [0.896, 9.233, 4.907], [6.776, 9.774, 10.142], [3.769, 9.911, 4.184], [7.7, 1.808, 10.573], [6.532, 3.235, 3.872], [8.691, 6.801, 6.86]], "Ti": [[1.557, 5.866, 2.699], [0.482, 4.846, 5.505], [0.051, 7.447, 9.154], [8.464, 7.697, 2.85], [6.418, 4.912, 3.127], [3.586, 4.723, 4.818], [4.257, 5.51, 1.222], [3.342, 1.427, 0.187], [5.76, 5.817, 8.856]]}}, "structure_relaxed_by_dft": {"cubic_cell_side_angstrom": 10.591, "positions_angstrom": {"Hf": [[6.783, 6.749, 5.544], [7.506, 10.5, 3.749], [1.033, 4.093, 9.103], [6.603, 2.347, 1.621], [0.473, 9.771, 2.706], [3.904, 8.11, 3.164], [6.844, 2.754, 5.952], [2.684, 8.511, 0.376], [3.051, 10.185, 8.251], [8.889, 5.116, 0.473], [10.043, 8.073, 5.768], [9.819, 1.955, 3.997], [2.845, 6.892, 7.453], [4.426, 1.281, 3.949], [9.587, 1.686, 0.537], [1.909, 2.814, 2.392], [5.008, 9.532, 6.026], [7.686, 8.986, 8.266], [1.726, 0.175, 5.568], [6.36, 8.067, 0.532], [8.661, 4.798, 7.699], [6.14, 0.925, 9.238]], "Nb": [[9.583, 0.968, 7.424], [3.976, 2.887, 7.589]], "O": [[7.404, 4.873, 9.314], [3.917, 1.392, 8.921], [3.429, 3.059, 3.85], [8.246, 8.302, 4.585], [9.585, 3.833, 4.834], [8.157, 1.449, 5.102], [0.126, 1.52, 5.894], [7.027, 4.768, 6.461], [9.875, 5.765, 9.302], [9.325, 9.65, 6.831], [4.66, 3.331, 5.882], [5.952, 0.547, 5.2], [9.348, 8.427, 9.153], [1.231, 10.5, 7.504], [2.538, 5.148, 6.241], [2.044, 2.741, 0.173], [9.999, 3.54, 10.278], [10.483, 5.532, 1.733], [6.68, 8.491, 6.607], [5.423, 8.114, 4.547], [8.304, 1.437, 2.411], [5.169, 4.033, 1.694], [3.314, 1.34, 2.056], [5.877, 0.733, 2.695], [0.845, 7.911, 0.064], [2.587, 10.43, 10.287], [0.807, 7.493, 7.275], [3.183, 8.781, 6.573], [4.926, 6.5, 7.29], [1.243, 1.125, 3.707], [10.501, 2.692, 2.157], [1.435, 4.327, 3.918], [7.644, 6.035, 3.744], [3.115, 8.248, 9.01], [6.719, 7.385, 9.167], [1.995, 5.81, 9.011], [5.295, 6.495, 2.296], [9.516, 10.459, 3.817], [4.536, 4.245, 8.715], [0.072, 4.465, 7.292], [2.959, 6.487, 4.01], [7.935, 6.816, 1.085], [5.282, 5.412, 4.591], [4.842, 6.338, 10.342], [7.783, 0.433, 8.087], [10.196, 7.957, 2.615], [4.612, 8.743, 1.26], [5.188, 1.715, 0.301], [7.355, 8.97, 2.253], [2.5, 4.653, 1.786], [7.708, 4.117, 1.718], [10.568, 0.084, 1.058], [2.125, 2.951, 7.906], [10.165, 1.284, 9.101], [8.559, 2.775, 7.273], [3.505, 0.896, 6.331], [5.934, 2.194, 7.662], [5.174, 10.021, 8.032], [2.778, 6.89, 1.623], [2.311, 9.184, 2.323], [0.162, 6.389, 4.649], [0.915, 9.114, 4.819], [6.812, 9.722, 10.101], [3.681, 10.021, 4.271], [7.641, 1.823, 10.511], [6.381, 3.125, 3.826], [8.67, 6.663, 6.686]], "Ti": [[1.302, 5.949, 2.726], [0.384, 4.773, 5.419], [0.161, 7.389, 9.105], [8.463, 7.571, 2.814], [6.325, 4.871, 3.099], [3.518, 4.75, 4.761], [4.14, 5.511, 1.24], [3.325, 1.448, 0.213], [5.749, 5.779, 8.805]]}}, "run_times": ["melt and quench on the learned potential PET-MAD-S 1.6 (with VASP's single points, to correct its pressure), 6 runs (97 to 103 atoms): 6,106 to 11,643 s each on 4 vCPUs (AMD EPYC, Intel Xeon).", "r²SCAN+rVV10 relaxation in VASP, 6 runs (97 to 103 atoms): 323 to 2,230 s each on 16 vCPUs (AMD EPYC, Intel Xeon).", "r²SCAN response to a field in VASP, 4 runs (97 to 103 atoms): 1,819 to 2,492 s each on 16 vCPUs (AMD EPYC).", "r²SCAN+rVV10 force constants in VASP, 4 runs (97 to 103 atoms): 936 to 1,815 s each on 16 vCPUs (AMD EPYC).", "r²SCAN+rVV10 elastic constants in VASP, 6 runs (97 to 103 atoms): 1,133 to 3,286 s each on 16 vCPUs (AMD EPYC, Intel Xeon).", "HSE06 levels in VASP, 4 runs (97 to 103 atoms): 187 to 370 s each on 16 vCPUs (AMD EPYC, Intel Xeon).", "r²SCAN optical spectrum in VASP, 4 runs (97 to 103 atoms): 536 to 741 s each on 16 vCPUs (AMD EPYC, Intel Xeon)."]}